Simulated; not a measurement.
{"formula": "C22H34N2Ni2O20", "space_group": "P-1", "property": "effective masses", "method": {"name": "r²SCAN+rVV10 without spin–orbit coupling or phonons, as the bare bands' conductivity masses, averaged over each edge's carriers at 300 K", "program": "The DFT code and BoltzTraP2 26.3.1"}, "notes": ["A carrier's mass is the harmonic mean over directions.", "The distance to the next band is the least at one k-point, among the states within 0.1 eV of the edge.", "A density-of-states mass is that of one band with both spins which would hold as many carriers.", "The moments are held in their order, which a real crystal may have lost at 300 K. Another order, even of nearly the same energy, can halve or double a heavy mass.", "Values are capped at 50 mₑ. A heavier mass is only rough, and the interpolation's noise can make it far too light.", "Coordinates of k are in the reciprocal axes of the conventional cell.", "The remaining notes are on the crystal's structure and ground state.", "Without a U, the gap in r²SCAN+rVV10 of a compound with moments on an open d shell can be several times too narrow.", "r²SCAN+rVV10 can choose the wrong magnetic order, or give one to a crystal that really has none."], "caution": "Some of these results are doubtful; see the notes after them.", "values": {"electron_mass_mₑ": 9.9, "electron_masses_by_direction_mₑ": {"at 4° from a": 6.7, "at 17° from [01−1]": 9.8, "at 19° from the normal to the ab plane": 19}, "electron_density_of_states_mass_mₑ": 6.4, "effective_density_of_conduction_states_at_300_K_per_cm3": 4e+20, "conduction_bottom_at": "zone-boundary point k = (0.5, 0, 0)", "distance_to_the_next_conduction_band_of_its_spin_eV": 0.01, "distance_to_the_conduction_bottom_of_the_other_spin_eV": 0.0, "hole_mass_mₑ": "over 50", "hole_masses_by_direction_mₑ": {"at 11° from [110]": 38, "at 24° from [10−1]": "over 50", "at 27° from [101]": "over 50"}, "hole_density_of_states_mass_mₑ": 17, "effective_density_of_valence_states_at_300_K_per_cm3": 1.8e+21, "valence_top_at": "zone-boundary point k = (0, 0.5, −0.5)", "distance_to_the_next_valence_band_of_its_spin_eV": 0.02, "distance_to_the_valence_top_of_the_other_spin_eV": 0.02}, "structure": {"cell": {"a": 6.998, "b": 10.421, "c": 10.348, "alpha": 111.05, "beta": 90.03, "gamma": 102.02}, "sites": [["N", "2i", 0.0189, 0.0199, 0.6446], ["H", "2i", 0.0397, 1.0042, 0.2723], ["H", "2i", 0.0863, 0.1899, 0.4899], ["H", "2i", 0.0827, 0.3224, 0.8307], ["H", "2i", 0.1375, 0.8209, 0.328], ["H", "2i", 0.1556, 0.0907, 0.6798], ["H", "2i", 0.1589, 0.8092, 0.7971], ["H", "2i", 0.1605, 0.8508, 0.5782], ["H", "2i", 0.2618, 0.4083, 0.3343], ["H", "2i", 0.2638, 0.9947, 0.4333], ["H", "2i", 0.2639, 0.1453, 0.1793], ["H", "2i", 0.2893, 0.9668, 0.8357], ["H", "2i", 0.3221, -0.0058, 0.1455], ["H", "2i", 0.3152, 0.3998, 0.4769], ["H", "2i", 0.3301, 0.7637, 0.9405], ["H", "2i", 0.4069, 0.5601, 0.2234], ["H", "2i", 0.4365, 0.2687, 0.5899], ["H", "2i", 0.4314, 0.6343, 0.4766], ["Ni", "1a", 0, 0, 0], ["Ni", "1g", 0, 0.5, 0.5], ["C", "2i", 0.0516, 0.8889, 0.5354], ["C", "2i", 0.1227, 0.9188, 0.4091], ["C", "2i", 0.1181, 0.5296, 0.7323], ["C", "2i", 0.1642, 0.4218, 0.9042], ["C", "2i", 0.1962, 0.5416, 0.8702], ["C", "2i", 0.2033, 0.2967, 0.064], ["C", "2i", 0.2367, 0.4282, 0.0319], ["C", "2i", 0.3012, 0.6697, 0.9657], ["C", "2i", 0.344, 0.5561, 0.1261], ["C", "2i", 0.3761, 0.6774, 0.0938], ["C", "2i", 0.4945, 0.1867, 0.8115], ["O", "2i", 0.0225, 0.4118, 0.648], ["O", "2i", 0.1034, 0.1854, 0.9734], ["O", "2i", 0.1463, 0.6361, 0.6957], ["O", "2i", 0.1588, 0.9098, 0.8405], ["O", "2i", 0.2123, 0.0425, 0.1577], ["O", "2i", 0.2611, 0.4593, 0.436], ["O", "2i", 0.278, 0.3036, 0.1783], ["O", "2i", 0.391, 0.1889, 0.7126], ["O", "2i", 0.4462, 0.2952, 0.508], ["O", "2i", 0.4916, 0.0778, 0.8391]], "relaxed_in": "r²SCAN+rVV10", "starting_structure": "a measured one from the Crystallography Open Database"}, "ground_state": {"method": "r²SCAN+rVV10", "program": "dft", "energy_above_hull_meV_per_atom": 106, "magnetic_order": "ferrimagnetic", "kind_of_order_is_decided_in_this_method": false}, "notes_on_the_results": {"notes": ["Holes, whose edge lies at the zone-boundary point k = (0, 0.5, −0.5): 38.4 mₑ at 11° from [110], 200 at 24° from [10−1] and 340 at 27° from [101], with a harmonic mean of 88. Their density-of-states mass, that of one band with both spins which would hold as many carriers as all their valleys do, is 17.3 mₑ. At the edge's own wavevector, the next band of its spin lies 0.03 eV lower. Among the states within 0.1 eV of the edge, that vertical distance falls to about 0.02 eV. The other spin's edge lies about 0.02 eV lower.", "HSE06 puts the valence top at zone-boundary point k = (0, 0, 0.5), so the holes' masses may differ from these.", "The remaining notes are on the crystal's structure and ground state.", "The magnetic order is undecided, since the lowest states are too close to rank with confidence."], "on_the_method": {"known_error": "We have no test on magnets or on bands as narrow as its electrons' and holes', whose masses depend strongly on the functional, and whose real carriers often hop as small polarons."}}, "run_times": {"this_property": ["r²SCAN+rVV10 single point with band energies, 4 runs (80 atoms, 72 k-points, spin-polarised): from 77 s (bands at 42 k-points) to 3.5 min (bands at 320 k-points) on 16 vCPUs (AMD EPYC), summing to 11 min.", "BoltzTraP2, band interpolation and Boltzmann transport (80 atoms, 19 bands, 263 irreducible k-points): 5 s on 4 vCPUs (AMD EPYC).", "Together these used 2.9 vCPU-hours."]}}